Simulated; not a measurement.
{"formula": "Li2TiGeO5", "space_group": "P4/nmm", "property": "refractive index and optical absorption", "method": {"name": "r²SCAN by independent particles, moved to HSE06's gap, without excitons, local fields, phonons or spin–orbit coupling", "program": "dft", "known_error": "In our tests on 54 crystals with direct gaps over 1.2 eV, it missed the refractive index measured below the gap by 3% on average, while Abbe numbers were about a quarter too high, and absorption near the edge was often only half the measured."}, "notes": ["The onsets share the error of HSE06's gap. In our tests on 35 oxides of early transition metals to which it gave over 4 eV, HSE06's gap was always wider than the measured one, mostly an edge of absorption, by 1.0 eV on average.", "The remaining notes are on the crystal's structure and ground state.", "In a wide-gap oxide of Ti, V, Nb, Ta, Mo or W, the gap in r²SCAN is typically 0 to 15% below the measured edge of absorption, by our tests."], "structure": {"origin_choice": 2, "cell": {"a": 6.603, "c": 4.432}, "sites": [["Li", "4d", 0, 0, 0], ["Ti", "2c", 0.25, 0.25, 0.3914], ["Ge", "2b", 0.75, 0.25, 0.5], ["O", "2c", 0.25, 0.25, 0.7756], ["O", "8i", 0.25, 0.5367, 0.2662]], "relaxed_in": "r²SCAN", "starting_structure": "a calculated one from the Materials Project"}, "values": {"refractive_index_at_long_wavelengths": 1.83, "electronic_permittivity": 3.35, "refractive_index_at_589_nm": 1.86, "refractive_index_at_589_nm_by_polarisation": {"across c": 1.83, "along c": 1.91}, "birefringence_at_long_wavelengths": 0.081, "birefringence_at_589_nm": 0.084, "abbe_number": 42, "onset_of_direct_absorption_at_1_per_μm_eV": 6.03, "onset_above_band_gap_eV": 0.48, "onset_of_direct_absorption_at_10_per_μm_eV": 6.5, "direct_absorption_at_589_nm_per_μm": 0, "efficiency_of_an_ideal_solar_cell_0.5_μm_thick_by_direct_absorption_percent": 0.0}, "ground_state": {"method": "r²SCAN", "program": "dft", "energy_above_hull_meV_per_atom": 1, "magnetic_order": "none"}, "notes_on_the_results": {"notes": ["Every transition is moved up by 1.49 eV, which makes the least direct gap 5.84 eV, as in HSE06. The band gap in HSE06 is 5.55 eV, and without phonons nothing is absorbed between the two.", "The transition across r²SCAN's least direct gap, at Γ, is forbidden or nearly so: its Kane energy 2|p|²/m is under 0.01 eV. The first transition at that point whose mean Kane energy is 1 eV or more lies 1.68 eV higher.", "Some polarisation reaches 1 per μm at 6.01 eV, and at 6.57 eV all of them do, a spread of 0.56 eV. By axis, it is first reached at 6.01 eV across c and 6.57 eV along c.", "Up to 13 eV, the mean ε₂, smoothed, has peaks of 3.7 at 7.4 eV, 6.2 at 8.6 eV and 2.8 at 12.3 eV."]}, "run_times": {"this_property": ["HSE06 single point with band energies (18 atoms, 45 k-points, bands at 7 k-points): 51 s on 16 vCPUs (Intel Xeon).", "r²SCAN single point with independent-particle optics, 2 runs (18 atoms, 90 k-points): 21 s (1 k-point for the optics, 39 empty bands) and 1.8 min (56 empty bands) on 4 vCPUs.", "Together these used 22 vCPU-minutes."]}}